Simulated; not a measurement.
{"formula": "Y5Pt", "space_group": "C2/m", "property": "magnetic ground state among collinear orders", "method": {"name": "r²SCAN", "program": "dft", "known_error": "On metals with no moment on V to Ni or in an f shell in our tests, it told rightly whether a magnet has a net moment or is an antiferromagnet in 4 of 7, gave moments to 7 of 18 that have no magnetic order, and made weak magnets' moments several times too large. Its competing phases and elements may have used any of our builds. Put on one zero, their energies agreed within 0.13 meV per atom in nine of ten, but about one magnetic run in fifty ended in another state."}, "notes": ["The moments are spins alone, and a site's is that within a sphere whose radius is about 0.4 of its atom's shortest bond.", "A label such as Y1 counts that element's sites, in the structure's order.", "The values with spin–orbit coupling rest on a further run, with no atom moved and the spins started along c. All the others leave it out.", "The polarisation is averaged over about 0.1 eV.", "r²SCAN can give a metal moments that are too large, or that the real one lacks, and can choose the wrong order."], "caution": "Some of these results are doubtful; see the notes after them.", "values": {"magnetic_order": "ferromagnetic", "kind_of_order_is_decided_in_this_method": true, "net_moment_μB_per_formula_unit": 1.02, "magnetisation_T": 0.067, "site_moments_μB": {"Y1": 0.49, "Y2": 0.1, "Y3": -0.06}, "spin_polarisation_at_fermi_level_percent": 25, "with_spin_orbit": {"sizes_of_spin_moments_μB": {"Y": {"from": 0.05, "to": 0.49}}, "net_spin_moment_μB_per_formula_unit": 1.12}, "without_it_on_the_same_k_points": {"sizes_of_spin_moments_μB": {"Y": {"from": 0.05, "to": 0.49}}, "net_spin_moment_μB_per_formula_unit": 1.14}, "list_of_orders": [{"order": "parallel spins", "energy_meV_per_magnetic_atom": 0}, {"order": "spins opposed in none of the Y1–Y1 pairs at 3.66 Å and all at 6.40 Å", "energy_meV_per_magnetic_atom": 7.3}, {"order": "spins opposed in half of the Y1–Y1 pairs at 3.66 Å, all of the Y2–Y2 pairs at 5.08 Å and 1/4 of the Y1–Y1 pairs at 6.40 Å", "energy_meV_per_magnetic_atom": 20}]}, "structure": {"cell": {"a": 12.259, "b": 3.662, "c": 8.511, "beta": 112.56}, "sites": [["Y", "2a", 0, 0, 0], ["Y", "4i", 0.3311, 0, 0.21], ["Y", "4i", 0.3691, 0, 0.6256], ["Pt", "2c", 0, 0, 0.5]], "relaxed_in": "r²SCAN", "starting_structure": "a calculated one from the Alexandria database"}, "ground_state": {"method": "r²SCAN", "program": "dft", "energy_above_hull_meV_per_atom": 99}, "notes_on_the_results": {"notes": ["By their coarse meshes of k-points, the list's energies can be several meV off.", "This is the lowest state found from ten collinear starts. The list's distances and energies, per magnetic atom, are from rougher runs with fewer k-points, on the structure relaxed from parallel spins. With the two compared states relaxed and with the full k-points, the best other state lies 5.5 meV per magnetic atom higher. The list leaves out further states, from +21 up. The atoms that count as magnetic here are 1/5 of the Y."]}}